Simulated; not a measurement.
{"formula": "Rb2NaAl6F21", "space_group": "C2", "property": "relaxed structure and formation energy", "method": {"name": "r²SCAN", "program": "dft", "known_error": "On oxides and halides in our tests, it missed measured formation enthalpies by 0.07 eV per atom and volumes by 1% on average. Its competing phases and elements may have used any of our builds. Put on one zero, their energies agreed within 0.13 meV per atom in nine of ten, but about one magnetic run in fifty ended in another state."}, "notes": ["The hull is built from a list of measured and predicted phases of these elements, in the same method. Most of those were relaxed by a learned potential and then loosely by DFT, which in a few left the potential's cell as it was.", "A label such as Al1 counts that element's sites, in the structure's order.", "The formation energy is relative to bcc Rb, bcc Na, fcc Al and F₂ molecules.", "Our list of phases has no other structure of this formula, so none was compared.", "The gap of a halide in r²SCAN is typically 25 to 35% too narrow, by our tests."], "values": {"formation_energy_eV_per_atom": -3.74, "energy_above_hull_meV_per_atom": 1, "cohesive_energy_eV_per_atom": 5.16, "band_gap_eV": 8.22, "gap_is_direct": true, "least_direct_gap_eV": 8.22, "density_g_per_cm3": 3.2, "volume_Å3_per_atom": 13.06, "magnetic_order": "none", "dimensions_of_bonding": 3, "is_polar": true, "nearest_neighbours_Å": {"Al–F": 1.74, "Na–F": 2.27, "Rb–F": 2.85}, "neighbours": {"Rb": "12 F at 2.85 to 3.30 Å [3 more F at 3.75 to 3.79 Å]", "Na": "6 F (2 at 2.27, 2 at 2.33 and 2 at 2.34 Å) [NaF₆ octahedron, angles 77 to 109°; 2 more F at 3.01 Å]", "Al1, Al2 and Al3": "6 F at 1.74 to 1.82 Å [AlF₆ octahedron]", "F1 and F11": "2 Al at 1.80 to 1.81 Å (159 to 164° apart)", "F2, F3, F7, F8, F9 and F10": "2 Al at 1.81 to 1.82 Å (146 to 147° apart) and 1 Rb at 3.22 to 3.30 Å", "F4": "1 Al at 1.74 Å, 1 Na at 2.27 Å and 2 Rb at 2.85 and 3.23 Å", "F5 and F6": "1 Al at 1.75 Å, 1 Na at 2.33 to 2.34 Å and 2 Rb at 2.92 to 3.19 Å"}, "shortest_distances_of_other_pairs_Å": {"Na–Al": 3.46, "Al–Al": 3.47, "Rb–Al": 3.82, "Rb–Na": 4.0}, "lowest_mixture_of_other_formulas": [{"formula": "Rb2NaAl3F12", "space_group": "P2_1/m", "share_of_atoms": 0.6, "formation_energy_eV_per_atom": -3.655, "structure_is_from": "the Materials Project"}, {"formula": "AlF3", "space_group": "R-3c", "share_of_atoms": 0.4, "formation_energy_eV_per_atom": -3.87, "structure_is_from": "the Materials Project"}], "energy_above_that_mixture_meV_per_atom": 1}, "measured": ["Measured at an unlisted temperature: a = 12.075 Å, b = 6.972 Å, c = 10.214 Å and β = 113.20° (European Journal of Solid State Inorganic Chemistry 26, 281, 1989; COD 1000082). The relaxed volume is 0.8% smaller. In the measured cell, the relaxed fractional coordinates put every atom within 0.23 Å of its measured place.", "Measured: volume 13.17 Å³/atom (diffraction)."], "structure": {"cell": {"a": 12.044, "b": 6.975, "c": 10.149, "beta": 113.2}, "sites": [["Rb", "4c", 0.1368, 0, 0.9067], ["Na", "2a", 0, 0.4787, 0], ["Al", "4c", 0.0635, 0.4651, 0.6909], ["Al", "4c", 0.1867, 0.2154, 0.31], ["Al", "4c", 0.1867, 0.716, 0.307], ["F", "2b", 0, 0.5127, 0.5], ["F", "4c", 0.0347, 0.6489, 0.2861], ["F", "4c", 0.0526, 0.2839, 0.3397], ["F", "4c", 0.1075, 0.2239, 0.1252], ["F", "4c", 0.1231, 0.4222, 0.8757], ["F", "4c", 0.1402, 0.717, 0.12], ["F", "4c", 0.1454, 0.9647, 0.3118], ["F", "4c", 0.1603, 0.2833, 0.6641], ["F", "4c", 0.1754, 0.6495, 0.712], ["F", "4c", 0.2308, 0.4656, 0.3133], ["F", "4c", 0.2305, 0.7045, 0.4989]], "relaxed_in": "r²SCAN", "before_relaxation": {"source": "a measured one from the Crystallography Open Database", "space_group": "C2", "cell": {"a": 12.075, "b": 6.972, "c": 10.214, "beta": 113.2}, "sites": [["Rb", "4c", 0.1343, 0, 0.9048], ["Na", "2a", 0, 0.4844, 0], ["Al", "4c", 0.0644, 0.4768, 0.6916], ["Al", "4c", 0.1863, 0.2279, 0.3106], ["Al", "4c", 0.1862, 0.7287, 0.3085], ["F", "2b", 0, 0.4923, 0.5], ["F", "4c", 0.0376, 0.6622, 0.2944], ["F", "4c", 0.0489, 0.2958, 0.3329], ["F", "4c", 0.1172, 0.2389, 0.1258], ["F", "4c", 0.1226, 0.441, 0.8741], ["F", "4c", 0.1326, 0.7302, 0.122], ["F", "4c", 0.1464, 0.977, 0.3116], ["F", "4c", 0.1622, 0.2943, 0.6697], ["F", "4c", 0.1747, 0.6631, 0.7049], ["F", "4c", 0.2293, 0.4789, 0.3142], ["F", "4c", 0.2323, 0.7266, 0.5006]]}}, "notes_on_the_results": {"notes": ["DFT reaches this structure both by itself and after a learned potential has taken the relaxation's first steps. No distortion of lower symmetry was looked for, except any that an order of spins or orbitals brings, so the crystal may be unstable against one.", "Through its 6 F, Na shares corners with 6 Al. Through its 6 F, each Al shares corners with 1 Na and 5 Al (Al–F–Al 146 to 164°). That count leaves out Rb.", "The relaxed crystal is itself among the listed phases, one from the Materials Project, and the Materials Project or the COD lists a sample in its space group.", "No moments survive from a start with parallel spins.", "The band gap is direct, at Γ."]}, "run_times": {"relaxation_and_ground_state": ["The learned potential PET-MAD, first guess at the structure, which DFT may not use (30 atoms): 13 s on 4 vCPUs (Intel Xeon).", "r²SCAN single point, 3 runs (30 atoms): from 13 s to 22 s (both of those: 24 k-points, spin-polarised) on 16 vCPUs, summing to 48 s.", "r²SCAN relaxation, 2 runs (30 atoms): 11 s (24 k-points, 4 steps) and 12 s (18 k-points, 5 steps) on 16 vCPUs (AMD EPYC).", "r²SCAN single point with band energies, 2 runs (30 atoms, 24 k-points): 12 s (bands at 22 k-points) and 19 s (bands at 61 k-points) on 16 vCPUs (AMD EPYC).", "Together these used 28 vCPU-minutes."]}}